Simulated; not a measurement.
{"formula": "Na2LaAcS4", "space_group": "P2/m", "property": "orbital make-up of the electronic states", "method": {"name": "r²SCAN+rVV10, with Löwdin's projections of the states", "program": "our DFT code", "known_error": "In our tests on 61 crystals, our DFT code and VASP agreed within 0.05 eV on a centre and 1 point on a share nine times in ten, but another choice of orbitals often changes a share by 10 to 60% of itself, and typically moves a centre by 0.1 eV, or by 0.3 for an early metal's d and 0.7 for a metal's p."}, "notes": ["Our DFT code projects the states on free atoms' orbitals, made orthogonal by Löwdin's method, and our own script averages over energy, so counts and shares are approximate.", "A shell's centre is the mean energy of the middle 80% of its filled states, over all its element's atoms, and its marks are the means around their 10% and 90% points. Its count includes its share of the bonds, so a formally empty shell has one too.", "The shares of the highest filled and the lowest empty state are means over any states that are degenerate with them. Those within 0.3 eV can differ, since a flatter band nearby can outweigh that state.", "The rest of the states lies in shells that aren't named, such as most elements' outer s, or in no orbital, as between the atoms. Most metals' empty p shells aren't projected on, so their neighbours' counts and shares take in part of that weight.", "The d shells of La and Ac are wide enough to take in part of the neighbours' states, so their weight in the filled states can be too high.", "The f shell of La is empty in the free atom, so its count is mixed in from other states, and its weight in the filled states depends much on the projection.", "The f shell of Ac is empty in the free atom, so its count is mixed in from other states, and its weight in the filled states depends much on the projection.", "The values leave out spin–orbit coupling.", "The remaining notes are on the crystal's structure and ground state.", "The gap in r²SCAN+rVV10 is typically 20 to 30% too narrow, by our tests."], "structure": {"cell": {"a": 7.019, "b": 4.277, "c": 7.413, "beta": 110.63}, "sites": [["Na", "1a", 0, 0, 0], ["Na", "1f", 0, 0.5, 0.5], ["La", "1e", 0.5, 0.5, 0], ["Ac", "1g", 0.5, 0, 0.5], ["S", "2m", 0.2595, 0, 0.7595], ["S", "2n", 0.2558, 0.5, 0.2449]], "relaxed_in": "r²SCAN+rVV10", "starting_structure": "a calculated one from the Alexandria database"}, "values": {"filled_shells": {"La 5d": {"electrons_per_atom": 1.7, "centre_eV": null, "lower_mark_eV": null, "upper_mark_eV": -0.7}, "La 4f": {"electrons_per_atom": 0.2, "centre_eV": -0.64, "lower_mark_eV": -3.5, "upper_mark_eV": -0.2}, "Ac 6d": {"electrons_per_atom": 1.8, "centre_eV": null, "lower_mark_eV": null, "upper_mark_eV": -0.7}, "Ac 5f": {"electrons_per_atom": 0.5, "centre_eV": -1.83, "lower_mark_eV": -10.2, "upper_mark_eV": -0.2}, "S 3p": {"electrons_per_atom": 4.8, "centre_eV": -1.04, "lower_mark_eV": -2.1, "upper_mark_eV": -0.3}}, "shares_within_0.3_eV_of_the_valence_band_top_percent": {"S 3p": 90, "Ac 5f": 3, "La 4f": 2, "Ac 6d": 1, "La 5d": 1, "the rest": 3}, "shares_within_0.3_eV_of_the_conduction_band_bottom_percent": {"La 5d": 44, "Ac 6d": 33, "S 3p": 10, "La 4f": 2, "Ac 5f": 1, "the rest": 10}, "shares_of_the_highest_filled_state_percent": {"S 3p": 90, "Ac 5f": 4, "La 4f": 3, "the rest": 2}, "shares_of_the_lowest_empty_state_percent": {"La 5d": 50, "Ac 6d": 31, "S 3p": 10, "the rest": 9}}, "ground_state": {"method": "r²SCAN+rVV10", "program": "our DFT code", "energy_above_hull_meV_per_atom": 7, "magnetic_order": "none"}, "notes_on_the_results": {"notes": ["Part of La 5d lies far down, among the s bands, which pull its lower mark down to −10.7 eV, and can pull its centre too, which comes out at −2.43 eV, so neither is given as a value.", "Part of Ac 6d lies far down, among the s bands, which pull its lower mark down to −10.9 eV, and can pull its centre too, which comes out at −3.00 eV, so neither is given as a value.", "Energies are from the valence-band top, and states are counted down to −12 eV, or −17 for La 5d, Ac 6d and S 3p. A shell may have gaps between its marks, so its centre is a mean and needn't be a level. Weight in a distant band can pull a mark far out, and the centre too."]}, "run_times": {"this_property": ["Our DFT code, r²SCAN+rVV10 single point with density of states (8 atoms, 96 k-points, 936-point k-mesh for the density of states): 35 s on 16 vCPUs (Intel Xeon)."]}}